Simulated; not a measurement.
{"film": "amorphous In–Ga–Zn oxide (In:Ga:Zn = 1:3:2)", "defect": "one H in an oxygen vacancy", "method": "Plane-wave PAW DFT in VASP 6.6.1, with the potentials In_d, Ga_d_GW, Zn, O and H, at 450 eV, in a periodic amorphous cell of about 72 metal atoms, made self-consistent at the one k-point (¼, ¼, ¼). Each run begins with a rough one in PBEsol, which in a charged cell gives a BRMIX warning, as it starts from neutral atoms. Every run is a single point at a structure that r²SCAN relaxed in our DFT code, in a cell that a learned potential had quenched. A defect's structure is a minimum from a search about one site. It needn't be the lowest there, nor its charge the stable one. The cell has one defect for about 100 O, and a uniform background cancels any charge. Its O are matched to the perfect film's by the least movement, which also names any vacant site, and a distance from the defect is from the nearest of that site and its H. r²SCAN and LAK are meta-GGAs, and HSE06 is a screened hybrid. A hyperfine coupling, as ESR or ENDOR sees it, is between the cell's one unpaired electron and a nucleus, with the atoms at rest, scalar relativity and no spin–orbit coupling. It has an isotropic (Fermi contact) part and a dipolar one, and its principal values include both. The core's polarisation is included for O, and left out for the metals. The nuclear g-factors are 5.586 for ¹H, −0.758 for ¹⁷O, 1.231 for ¹¹⁵In, 1.344 for ⁶⁹Ga and 0.350 for ⁶⁷Zn, from PySCF's table. An atom's spin is that within its own sphere, so the atoms' spins add up to less than one, and H's small sphere holds only about 37% of a neutral H atom's. The spread is the share of the atoms over which the spin lies, by the participation ratio of their spins' sizes. The pattern's standard deviation is that in field of all the ESR lines together, resolved splittings included, from the couplings of all the cell's In, Ga and H, taken as those isotopes, over all directions, at a g of 2 and in a much greater field. It isn't one line's width, and where one nucleus gives most of it, ESR may see separate lines. In, Ga and Zn count as bonded to O within 2.65, 2.35 and 2.5 Å, and to H within 2.45, 2.2 and 2.25, and H to O within 1.3.", "film's_making": "The film is modelled by 8 cubic, periodic and stoichiometric cells of 168 atoms, with no surface and no hydrogen of their own. A learned potential cooled each from a melt, at 10 K/ps from 1,900 to 700 K, at no pressure. r²SCAN relaxed the cells to zero pressure, though a cube keeps a shear stress of about 1 GPa, and aged them: it put a vacancy (neutral, and +2) or a proton at each O, or a hydride beside each metal atom, relaxed, undid that and relaxed again, and kept any form that was over 0.04 eV lower with no O–O or metal–metal bond. A wider search can still find lower ones. A sputtered or ALD film isn't made so, and its structure may differ.", "known_errors": "Such a form is almost never the stable one, and many sites have none. Of about 2,100, 99% lay over the mean of the two neighbouring charges in HSE06, and a neutral H atom by 1.7 to 3.2 eV. In eight small radicals in r²SCAN, each element's largest principal values were on average within 3% of those of PySCF with all electrons. In another, whose spin lies in a p orbital of O, r²SCAN's isotropic part there was 50% too large, and HSE06's 4%. At a Zn with spin in its d shell, the core's term that is left out can exceed the isotropic coupling. In six defects' cells in r²SCAN, four k-points moved the largest isotropic coupling by at most 3%, though in three the gap closed, so a larger cell, which wasn't tried, might not hold the electron so. LAK's and HSE06's values are at r²SCAN's structure, and would differ at their own. No second code has repeated a film.", "lab_check": "Against the largest principal values at ten nuclei, of interstitial Zn in ZnSe, H in CaF₂, muonium in MgO and the radicals ZnH, GaO and InO, HSE06's median miss was 5%, with eight within 30%, which passes our bars of 15% and three quarters. r²SCAN's was 5%, and LAK's 6%. But the only Ga and In among them, in GaO and InO, were 46 and 68% too small in HSE06, 30 and 44% in r²SCAN, and 10 and 12% in LAK. We found no measured coupling of a vacancy, or in a film.", "series": "Hyperfine couplings: single H atoms in oxygen vacancies in amorphous In–Ga–Zn oxide (In:Ga:Zn = 1:3:2)", "cell": {"name": "cell 6, site 142, from a later search", "atoms_with_no_defect": "In12 Ga36 Zn24 O96", "side_Å": 12.77, "film's_density_g/cm³": 5.48}, "charge": "0", "hydrogen_is": "H on metal", "metals_about_the_vacant_site_in_the_perfect_film": "Ga2Zn", "atoms_within_4_Å_of_the_defect_or_described_below,_by_their_numbers_in_this_cell,_xyz_in_Å": "the vacant site: -0.23 0.18 0.00; H 167: 0.00 0.00 0.00; Ga 30: 1.15 -0.53 1.01; Ga 32: -0.24 0.46 -1.77; Zn 49: -2.80 0.17 -0.60; O 152: 2.80 0.04 0.39; O 111: 1.47 0.26 -2.49; O 87: 1.38 -2.40 1.19; O 153: -1.51 1.49 2.43; O 105: -1.20 -0.73 -2.75; O 104: 1.12 -0.29 2.85; O 137: -0.50 2.14 -2.49; O 121: -1.55 -2.33 1.52; O 144: 1.36 2.50 2.04; Ga 26: -0.40 2.95 2.12; Zn 54: -0.22 -3.49 0.60; Ga 19: 3.22 1.56 -0.62; Zn 64: -1.00 3.50 -1.25; O 119: -3.14 -1.84 -1.00; Zn 56: -0.60 0.22 3.67; O 141: -3.76 0.34 1.06; Ga 13: -1.81 -2.35 -2.23; O 123: 2.11 2.68 -1.56; O 81: -0.87 -3.50 -1.23; Zn 48: 2.13 -1.53 -2.82; O 112: 1.94 -2.99 -1.51; O 124: -0.70 3.98 0.65; In 0: -1.71 2.51 -4.39", "electrons": "one more than O²⁻, OH⁻, H⁻ and H₂ need", "spin's_spread": {"r²SCAN": 0.05, "LAK": 0.05, "HSE06": 0.045}, "atom_with_the_most_spin_in_its_sphere": {"r²SCAN": "Zn 49", "LAK": "Zn 49", "HSE06": "Zn 49"}, "nuclei,_which_are_any_H_and_the_atoms_with_the_most_spin_or_contact_density": [{"nucleus": "¹H of atom 167", "neighbours_(and_how_many_O_each_metal_has)": "Ga at 1.62 Å (3 O), Ga at 1.84 Å (3 O); nearest O at 2.83 and 2.90 Å", "spin_in_s,_p_and_d": {"r²SCAN": "0.003 0.005 0.000", "LAK": "0.000 0.005 0.000", "HSE06": "0.002 0.005 0.000"}, "isotropic_coupling_MHz": {"r²SCAN": 11.4, "LAK": -0.6, "HSE06": 7.9}, "principal_values_MHz": {"r²SCAN": [-0.1, 0.2, 33.9], "LAK": [-12.3, -12.5, 23.0], "HSE06": [-4.1, -4.3, 32.0]}}, {"nucleus": "⁶⁷Zn of atom 49", "neighbours": "O at 1.93, 2.05 and 2.08 Å; nearest metal Zn at 2.82 Å", "from_the_defect_Å": 2.65, "in_the_perfect_film": "O at 1.92, 1.95, 1.96 and 2.12 Å; nearest metal Ga at 2.81 Å", "moved_from_there_Å": 1.77, "spin_in_s,_p_and_d": {"r²SCAN": "0.093 0.061 -0.003", "LAK": "0.099 0.065 -0.005", "HSE06": "0.095 0.061 -0.002"}, "isotropic_coupling_MHz": {"r²SCAN": 430, "LAK": 438, "HSE06": 425}, "principal_values_MHz": {"r²SCAN": [419, 421, 449], "LAK": [426, 428, 459], "HSE06": [415, 416, 446]}}, {"nucleus": "⁶⁹Ga of atom 32", "neighbours": "O at 1.81, 1.85 and 1.87 Å; H at 1.84 Å; nearest metal Zn at 2.83 Å", "from_the_defect_Å": 1.79, "in_the_perfect_film": "O at 1.80, 1.82, 1.84 and 1.86 Å; nearest metal Ga at 2.81 Å", "moved_from_there_Å": 0.2, "spin_in_s,_p_and_d": {"r²SCAN": "0.043 0.047 0.010", "LAK": "0.041 0.046 0.009", "HSE06": "0.047 0.050 0.011"}, "isotropic_coupling_MHz": {"r²SCAN": 840, "LAK": 801, "HSE06": 896}, "principal_values_MHz": {"r²SCAN": [804, 806, 910], "LAK": [762, 764, 875], "HSE06": [858, 860, 971]}}, {"nucleus": "⁶⁹Ga of atom 30", "neighbours": "O at 1.85, 1.86 and 1.90 Å; H at 1.62 Å; nearest metal Ga at 2.83 Å", "from_the_defect_Å": 1.62, "in_the_perfect_film": "O at 1.83, 1.84, 1.86 and 1.90 Å; nearest metal Ga at 2.82 Å", "moved_from_there_Å": 0.09, "spin_in_s,_p_and_d": {"r²SCAN": "0.045 0.043 0.001", "LAK": "0.045 0.044 0.000", "HSE06": "0.045 0.044 0.002"}, "isotropic_coupling_MHz": {"r²SCAN": 878, "LAK": 876, "HSE06": 875}, "principal_values_MHz": {"r²SCAN": [851, 851, 931], "LAK": [848, 849, 930], "HSE06": [847, 848, 930]}}, {"nucleus": "¹⁷O of atom 105", "neighbours_(and_how_many_O_each_metal_has)": "Ga at 1.81 Å (4 O), Ga at 1.81 Å (3 O), Zn at 1.97 Å (4 O)", "from_the_defect_Å": 3.06, "in_the_perfect_film": "Ga at 1.80 Å (4 O), Ga at 1.80 Å (4 O), Zn at 1.98 Å (4 O)", "moved_from_there_Å": 0.5, "spin_in_s,_p_and_d": {"r²SCAN": "0.008 0.062 0.000", "LAK": "0.008 0.063 0.000", "HSE06": "0.008 0.058 0.000"}, "isotropic_coupling_MHz": {"r²SCAN": -70.9, "LAK": -72.8, "HSE06": -73.0}, "principal_values_MHz": {"r²SCAN": [-57.8, -58.4, -96.4], "LAK": [-60.5, -60.8, -97.1], "HSE06": [-60.0, -61.0, -98.0]}}, {"nucleus": "¹⁷O of atom 137", "neighbours_(and_how_many_O_each_metal_has)": "Ga at 1.85 Å (3 O), Zn at 1.91 Å (5 O), Ga at 2.15 Å (5 O), In at 2.28 Å (6 O)", "from_the_defect_Å": 3.18, "in_the_perfect_film": "Ga at 1.82 Å (4 O), Zn at 1.90 Å (5 O), In at 2.24 Å (6 O)", "moved_from_there_Å": 0.22, "spin_in_s,_p_and_d": {"r²SCAN": "0.005 0.049 0.000", "LAK": "0.005 0.053 0.000", "HSE06": "0.006 0.047 0.000"}, "isotropic_coupling_MHz": {"r²SCAN": -48.2, "LAK": -48.6, "HSE06": -49.1}, "principal_values_MHz": {"r²SCAN": [-38.1, -38.3, -68.3], "LAK": [-38.6, -38.8, -68.4], "HSE06": [-38.9, -39.4, -69.0]}}, {"nucleus": "¹¹⁵In of atom 0", "neighbours": "O at 2.14, 2.24, 2.25, 2.28, 2.28 and 2.30 Å; nearest metal In at 3.33 Å", "from_the_defect_Å": 5.19, "in_the_perfect_film": "O at 2.17, 2.21, 2.23, 2.24, 2.24 and 2.32 Å; nearest metal In at 3.32 Å", "moved_from_there_Å": 0.08, "spin_in_s,_p_and_d": {"r²SCAN": "0.002 0.000 0.000", "LAK": "0.002 0.000 0.000", "HSE06": "0.002 0.000 0.000"}, "isotropic_coupling_MHz": {"r²SCAN": 65.1, "LAK": 42.7, "HSE06": 53.5}, "principal_values_MHz": {"r²SCAN": [64.3, 64.5, 66.4], "LAK": [42.0, 42.1, 43.9], "HSE06": [52.6, 52.7, 55.1]}}], "ESR_pattern's_standard_deviation_mT": {"whole": {"r²SCAN": 49.4, "LAK": 47.9, "HSE06": 50.6}, "without_the_nucleus_that_adds_most": {"r²SCAN": 34.8, "LAK": 32.6, "HSE06": 35.7}}, "run_times": ["r²SCAN single point with spin, and hyperfine couplings, in VASP (168 atoms): 2,492 s on 16 vCPUs (AMD EPYC).", "LAK single point with spin, and hyperfine couplings, in VASP (168 atoms): 2,115 s on 16 vCPUs (AMD EPYC).", "HSE06 single point with spin, and hyperfine couplings, in VASP (168 atoms): 3,116 s on 32 vCPUs (AMD EPYC)."]}